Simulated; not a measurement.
{"formula": "Dy3CuGeSe7", "space_group": "P6_3", "property": "point defect", "of": {"defect": "Mg on Dy's site"}, "method": {"name": "HSE06 supercell at one k-point, with the atoms held where r²SCAN left them after a search in PBEsol, and corrected for its size", "program": "VASP 6.6.1, with our DFT code for the band gap and the permittivities, and pydefect 0.10.1 for the correction", "known_error": "Only two deep acceptors' levels were checked, which were 0.06 and 0.13 eV deeper than measured; it binds localised holes less deeply than our study in r²SCAN, by up to 2 eV in the widest gaps."}, "notes": ["Charges from +1 to −1 were calculated, in a supercell of 48 atoms whose images lie 10.2 Å apart. There, at one mean-value k-point, away from Γ, VASP relaxed eight defect structures with PBEsol, and then, with r²SCAN, the best at each charge that the defect held. A relaxation stops, often at its first step in the second functional, once it is predicted to gain under 4 meV more in the first or 8 meV in the second, and that gain is counted. One that runs out of steps may have up to 50 meV left. The size correction (after Kumagai and Oba) uses a static permittivity of 16.3 to 16.6 by axis.", "Only the nearest neighbours are listed, so longer bonds may be left out.", "The remaining notes are on the crystal's structure and ground state.", "Dy is calculated as trivalent, with its 4f electrons held in the core, so their moment and levels are left out. Its PAW file is pslibrary's, regenerated with an added f projector that was set by agreement with VASP.", "r²SCAN puts Cu's and Ag's filled d levels too high, so such a compound's gap is typically 0.6 to 1.1 eV too narrow, and can close."], "caution": "Some of these results are doubtful; see the notes after them.", "structure": {"cell": {"a": 10.234, "c": 6.168}, "sites": [["Dy", "6c", 0.1411, 0.3574, 0], ["Cu", "2a", 0, 0, 0.4271], ["Ge", "2b", "1/3", "2/3", 0.5832], ["Se", "2b", "1/3", "2/3", 0.2031], ["Se", "6c", 0.0931, 0.5719, 0.746], ["Se", "6c", 0.107, 0.262, 0.4485]], "relaxed_in": "r²SCAN", "starting_structure": "a measured one from the Crystallography Open Database"}, "values": {"host_band_gap_eV": 2.04, "stable_charges": [0, -1], "further_charges_may_be_stable": true, "transition_levels": [{"charges": "0/-1", "above_valence_band_eV": null, "below_conduction_band_eV": null}]}, "ground_state": {"method": "r²SCAN", "program": "our DFT code", "energy_above_hull_meV_per_atom": 7, "magnetic_order_without_4f_moments": "none"}, "notes_on_the_results": {"notes": ["VASP then ran HSE06 on three of the defect's structures and on the perfect cell, with the atoms held. Those are the states that were stable in r²SCAN or might become so, and the hybrid hasn't tested any other charge. The valence-band top is the perfect cell's highest level, moved by r²SCAN's step from its k-point to the true top, and the gap of 2.0 eV is HSE06's by our DFT code. The 4f electrons of Dy are held in the core, so any band edge, level or trapping that they would bring is left out.", "As the Fermi level rises through the gap, the defect's charge goes from 0 to −1. (0/−1) isn't settled: at a charge of 0, the study in r²SCAN, with self-interaction taken out, traps its hole, and the hybrid binds it less than that study does, and by under 0.6 eV if at all, on a structure from that study. It isn't known whether the defect can turn positive.", "Counting from the valence-band top, the study from r²SCAN's energies, in the same gap, has (0/−1) at 0.43 eV. That study's energy at a charge of 0 isn't plain r²SCAN's, whose self-interaction tends to spread a carrier. The trapped hole's energy is taken from its orbital, as calculated in the same structure without that carrier.", "At a charge of −1, it has 7 Se at 2.81 to 3.24 Å and 1 Cu at 3.24 Å, where Dy had 7 Se at 2.84 to 3.21 Å and 1 Cu at 3.22 Å.", "With self-interaction taken out, the study in r²SCAN traps a hole 0.43 eV from the valence-band top, at a charge of 0. Methods can differ by half an eV or more on such a carrier, even on one structure.", "These further numbers aren't settled. A state at a charge of 0 isn't counted, since a carrier is bound less than in r²SCAN with its self-interaction taken out. If it is counted, then by HSE06's own states, at 0 and −1, (0/−1) lies 0.30 eV above the valence-band top.", "No starting structure put a second hole into the first one's distortion, so a state with two may lie lower than any here, which would deepen its level or add one."]}, "run_times": {"this_property": ["Our DFT code, r²SCAN single point (24 atoms, 36 k-points): 47 s on 4 vCPUs (AMD EPYC).", "Our DFT code, HSE06 single point with band energies (24 atoms, 45 k-points, bands at 2 k-points): 5.0 min on 32 vCPUs (AMD EPYC).", "Our DFT code, r²SCAN single point with band energies (24 atoms, 45 k-points, bands at 4 k-points): 56 s on 4 vCPUs (AMD EPYC).", "Our DFT code, r²SCAN DFPT Γ-point phonons, permittivity and Born charges with their ground state (24 atoms, 45 k-points, 288-point k-mesh for the field's response in a reduced basis): 59 min on 16 vCPUs (AMD EPYC).", "pydefect, finite-size charge corrections, 16 runs: 2 to 4 s each on 4 vCPUs, summing to 45 s.", "Its runs, timed or not, include those on the perfect crystal, and the semilocal search for the defect's structures."]}}